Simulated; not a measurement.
{"formula": "HfMoSb4", "space_group": "Cm", "property": "optical response and colour of a metal", "method": {"name": "r²SCAN", "program": "dft", "known_error": "In our tests on 21 metals, its reflectance near 633 nm missed the measured one by 4 percentage points in the median, but by 19 to 28 in copper, TiN and AuAl₂, and in an earlier test by 38 in VN."}, "notes": ["The spectrum is that of independent particles, without local fields or spin–orbit coupling. The free electrons' damping isn't calculated, but taken as 0.1 eV. The transitions between bands are smeared by 0.1 eV, and their lifetimes, which would smooth peaks and dips, are left out.", "A reflectance is a flat surface's at normal incidence, and the colour is that of its mirror reflection in daylight. They and ε are means over polarisations. The film is free-standing and has that mean ε, and the sunlight is AM1.5G. The sphere is far smaller than the wavelength, and a value for a range is a mean over photon energy."], "caution": "The crystal's structure or ground state is in some doubt; see the notes after the results.", "structure": {"cell": {"a": 10.316, "b": 3.664, "c": 8.443, "beta": 119.63}, "sites": [["Hf", "2a", 0, 0, 0], ["Mo", "2a", 0.3042, 0, 0.3831], ["Sb", "2a", 0.2925, 0, 0.7136], ["Sb", "2a", 0.5609, 0, 0.3074], ["Sb", "2a", 0.7565, 0, 0.0976], ["Sb", "2a", 0.9952, 0, 0.6449]], "relaxed_in": "r²SCAN", "starting_structure": "a calculated one from the Materials Project"}, "values": {"unscreened_plasma_energy_of_free_electrons_eV": null, "polarisation_of_plasmon_and_onset": "none, as they are those of the mean ε", "lowest_plasmon_eV": null, "interband_onset_eV": null, "reflectance_percent": {"450 nm": 51, "550 nm": 51, "633 nm": 53, "650 nm": 53}, "permittivity_at_633_nm": {"ε1": 15, "ε2": 26}, "interband_ε2": {"0.5 eV": 27, "0.75 eV": 20, "1 eV": 18, "1.25 eV": 20, "1.5 eV": 22, "2 eV": 25, "3 eV": 21, "5 eV": 14}, "colour_CIELAB": {"L*": 77, "a*": 1, "b*": 0, "C*": 1}, "sunlight_absorbed_by_an_opaque_piece_percent": 49, "daylight_through_a_10_nm_film_percent": 18, "width_of_hyperbolic_range_eV": 0.0, "absorption_of_a_small_sphere_in_water_um2_per_um3": {"400 to 700 nm": 8.5, "700 to 1350 nm": 2.7}, "mean_interband_ε2_from_800_to_2500_nm": 20}, "ground_state": {"method": "r²SCAN", "program": "dft", "energy_above_hull_meV_per_atom": 0, "magnetic_order": "none"}, "notes_on_the_results": {"notes": ["In this method it is a semimetal, whose few free carriers depend on how the Fermi level is smeared. Their plasma energy comes out about 0.7 eV (0.8 perpendicular to the ab plane, 0.6 along b and 0.6 along a), which is too rough to count as a value, and the plasmon gets none either.", "Up to 8 eV, the mean ε₂ of the transitions between bands has a local peak of 26 at 1.9 eV. It is already over 1 at 0.3 eV, the lowest energy that is looked at, so no onset is given.", "At 633 nm, depending on the polarisation, the reflectance runs from 51 to 57%, a contrast of 6 points.", "The absorption of a small sphere of it in water has no strong, clear peak between 0.5 and 5 eV, but rises to 38 μm² per μm³ by 5 eV. The sphere's plasmon needs ε₁ near −3.5 and a small ε₂.", "From 3.77 eV to 4.09 eV, ε₁ is negative for one polarisation and positive for another, and that is the widest of several such stretches. But to count as hyperbolic it has to be larger in size than ε₂ in both, and no such range is 0.05 eV wide. Within that stretch it comes nearest at 3.86 eV, where ε is −2.2 + 22i at 5° from a and 2.0 + 19i nearly perpendicular to the ab plane.", "The remaining notes are on the crystal's structure and ground state.", "The ground state's bands, in r²SCAN, touch or overlap only slightly, and that functional can close a real gap."]}, "run_times": {"this_property": ["r²SCAN single point with independent-particle optics (6 atoms, 240 k-points, 50 empty bands, k·p interpolation between the k-points): 37 min on 4 vCPUs (AMD EPYC)."]}}